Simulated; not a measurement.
{"formula": "LiPaNSe", "space_group": "R-3m", "property": "refractive index and optical absorption", "method": {"name": "r²SCAN by independent particles, moved to HSE06's gap, without excitons, local fields, phonons or spin–orbit coupling", "program": "dft", "known_error": "We have no test on magnets, and in our tests on 54 other crystals with direct gaps over 1.2 eV, it missed the refractive index measured below the gap by 3% on average."}, "notes": ["In a magnet one shift for all transitions is crude, and those within an ion's own shell, which colour many such crystals, are missing. With Pa, spin–orbit coupling could lower the edge by anything from almost nothing to about 1.2 eV, and no value from this spectrum is corrected for that. If p, d or f levels of Pa form a band edge, spin–orbit coupling mixes them, which can brighten a weak or forbidden transition, though not one that parity forbids. r²SCAN misplaces the f levels of Pa, so the transitions from or to them are unreliable.", "Spin–orbit coupling, which is left out, splits a partly filled f shell, and may change the gap and this spectrum markedly.", "The onsets share the error of HSE06's gap. We have no test on such magnets, and in our tests on four magnetic dioxides of actinides HSE06 missed the measured gap by 0.3 eV on average.", "Coordinates of k are in the reciprocal axes of the conventional cell.", "The remaining notes are on the crystal's structure and ground state.", "Few compounds of Pa have been made, so a missing competing phase is likelier than usual.", "A partly filled 5f shell has several states in r²SCAN, and a calculation can end in one that is up to 0.1 eV per atom above the lowest, with another gap and another ranking of the magnetic orders.", "r²SCAN puts the filled 5f levels of protactinium too high and the empty ones too low, so the real gap may be much wider than r²SCAN's.", "r²SCAN can choose the wrong magnetic order, or give one to a crystal that really has none."], "caution": "Some of these results are doubtful; see the notes after them.", "values": {"refractive_index_at_long_wavelengths": 4.84, "electronic_permittivity": 23.5, "refractive_index_at_589_nm": 2.26, "refractive_index_at_589_nm_by_polarisation": {"across c": 1.97, "along c": 2.75}, "birefringence_at_long_wavelengths": 1.187, "birefringence_at_589_nm": 0.779, "abbe_number": null, "onset_of_direct_absorption_at_1_per_μm_eV": 0.24, "onset_above_band_gap_eV": 0.0, "onset_of_direct_absorption_at_10_per_μm_eV": 0.32, "direct_absorption_at_589_nm_per_μm": 2.6, "efficiency_of_an_ideal_solar_cell_0.5_μm_thick_by_direct_absorption_percent": 2.4}, "structure": {"cell": {"a": 3.953, "c": 31.629}, "sites": [["Li", "6c", 0, 0, 0.1941], ["Pa", "6c", 0, 0, 0.3768], ["N", "6c", 0, 0, 0.3063], ["Se", "6c", 0, 0, 0.1106]], "relaxed_in": "r²SCAN", "starting_structure": "a calculated one from the Alexandria database"}, "ground_state": {"method": "r²SCAN", "program": "dft", "energy_above_hull_meV_per_atom": 36, "magnetic_order": "antiferromagnetic"}, "notes_on_the_results": {"notes": ["Every transition is moved down by 0.41 eV, which makes the least direct gap 0.24 eV, as in HSE06. That is also its band gap.", "The transition across r²SCAN's least direct gap, at the zone-boundary point k = (0.5, 0, 0.5), is weak: its Kane energy 2|p|²/m is 0.06 eV, as a mean over polarisations (0.07 across c and 0.02 along c). No transition at that point up to 3.0 eV higher has a mean Kane energy of 1 eV. But absorption is strong just above that gap, so the transition across the least direct gap doesn't describe the edge.", "The polarisations' onsets lie close together: their spread, from where one reaches 1 per μm to where all do, is 0.02 eV.", "Up to 7 eV, the mean ε₂, smoothed by 0.1 eV, has peaks of 20 at 0.4 eV, 2.5 at 2.0 eV and 8.9 at 3.3 eV.", "Light of 589 nm lies above the direct gap, so the index there is the real part of a complex one, which we haven't tested and which can change fast with the wavelength. The mean index rises by 0.2257 from 656 to 486 nm, for an Abbe number of 5.8, which doesn't count, since the crystal absorbs at or near those wavelengths.", "Sunlight (AM1.5G) offers 69.0 mA/cm² above the band gap of 0.24 eV, of which a film 500 nm thick on a mirror, with no reflection at its front, absorbs 64.4. With only the radiative loss of a perfect absorber with that gap, a film's efficiency would be 2.4%.", "The remaining notes are on the crystal's structure and ground state.", "The ground state's moments on protactinium are the spins alone, without the orbital moments that spin–orbit coupling brings. The real moments on protactinium, and their order, may be quite different, or they may vanish."]}, "run_times": {"this_property": ["HSE06 single point with band energies, 2 runs (8 atoms, 64 k-points, bands at 5 k-points, spin-polarised): 88 s to 4.6 min each on 16 vCPUs.", "PBEsol+U single point, 2 runs (8 atoms, 25 k-points, spin-polarised): 7 to 11 s each on 4 vCPUs (Intel Xeon).", "PBEsol+U search for the lowest filling of the orbitals (8 atoms, 25 k-points, spin-polarised, light settings): 7 s on 4 vCPUs (Intel Xeon).", "r²SCAN single point with independent-particle optics, 2 runs (8 atoms, 338 k-points, spin-polarised): 2.4 min (1 k-point for the optics, 36 empty bands) and 14 min (53 empty bands, k·p interpolation between the k-points) on 4 vCPUs (Intel Xeon).", "Together these used 2.8 vCPU-hours."]}}